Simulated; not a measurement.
{"property": "XPS core-level shifts at a defect", "host": "hexagonal La₂O₃", "formula": "La2O3", "space_group": "P-3m1", "defect": "Al on a site of La next to an interstitial H", "symbol": "Al_La–H_i(+1)", "charge": 1, "series": ["Core-level shifts of Al in hexagonal La₂O₃", "Core-level shifts of the host's atoms around a guest on a site of La next to an interstitial H in hexagonal La₂O₃"], "method": "Every value is calculated by DFT, and not measured, in the plane-wave PAW program VASP 6.6.1. The cell has 120 sites, on a lattice from r²SCAN in our DFT code, with one mean-value k-point, a cutoff of 410 eV and the PAW files Al_GW, H, La and O. The start is the lowest state of this charge in an earlier search of many sites, shapes and spins, in r²SCAN and HSE06. Its relaxation is in the meta-GGA r²SCAN, as a closed shell. That state's bonds, charges and core levels are used to choose at most three atoms, within 5.5 Å of the defect. On that structure, r²SCAN, the screened hybrid HSE06 and the GGA PBEsol give each one's binding energy as the difference of two total energies (ΔSCF), without and with a whole core hole. Its electron leaves the cell, the valence electrons relax, and the atoms and the other core electrons are held. The hole has no spin, and there is no spin–orbit coupling. Such an energy holds a constant of the PAW file, so only its shift is given, from a reference in the same supercell. Our own code aligns each cell with the perfect one by its far atoms' core levels, and takes out the potential of a charged defect's images, as Kumagai and Oba's point charges (Phys. Rev. B 89, 195205) in the crystal's calculated static permittivity. Bader charges are from critic2, with the smooth valence density summed in the whole density's basins, so they can differ from all-electron ones. The warm-ups start from neutral atoms' density, which in a charged cell draws a harmless warning from VASP's mixer (BRMIX).", "definitions": "A positive shift is to a higher binding energy. It's that between two peaks of one sample, with one Fermi level, in the limit of few defects. A defect that moves the Fermi level also moves all the peaks together, which isn't counted. A charged defect's own potential is counted, with no screening by free carriers or by a nearby defect of the other sign. The initial-state part is from the Kohn–Sham core level in the ground state, and the screening part is the rest, which is negative where the electrons screen the hole better than at the reference. The final state is the one that an SCF with a closed shell reached, and there are no satellites, widths or intensities. Few atoms lie beside a dilute defect, so a shift doesn't show that its peak could be seen. A small v is a vacancy.", "lab_check": "This method missed its lab check, whose mark was a mean miss of 25%. On 36 shifts of a host's atom with one or two known bonds changed, r²SCAN's mean miss was 0.63 eV, or 56% of the measured shifts' mean size (59% in HSE06 and 52% in PBEsol). Of the 34 that were measured at 0.3 eV or more, it gave 33 the right sign and 1 almost no shift, but it gave the smaller shift of Si–H in silicon the wrong sign. All are lines of O, C, Si, Ge or As, so no metal's line was checked, and none was measured at a lone defect in a bulk crystal. They are of the same bond at a surface, at an interface or in a film, where its strain, screening and charge differ. Our shift was too large in 13 of the 14 where our defect was charged (mostly O–H), and too small in 15 of the 22 where it was neutral. On 6 shifts between two forms of a guest, mostly in heavily doped or implanted samples, r²SCAN's mean miss was 2.55 eV (89%), with every sign right. Most of that miss is from two shifts in SiO₂ between forms of opposite charge, which it made about 2.5 times too large.", "known_error": "In our tests in r²SCAN, a cell about twice as large moved 35 shifts at 16 charged defects by a mean 0.02 eV (1.5% of their mean size) and at most 0.08, and 12 shifts at 6 neutral ones by a mean 0.04 eV (6%) and at most 0.15, at a deep defect in silicon. A cutoff of 600 eV with harder PAW files for the light elements moved 20 shifts by a mean 0.01 eV (0.7%). Like atoms' core levels in the perfect cells differ by up to 0.04 eV, and mostly by under 0.01, so a shift of under 0.1 eV means little. Searching 61 defects again, with three times the random moves, found a lower state at 7 of their 183 stable charges (4%).", "notes": ["H has no core level.", "In our tests on a few gas molecules, the frozen core of this PAW file for Al put two Al 2p shifts a mean 0.15 eV (12%) off all-electron ΔSCF's in PySCF."], "lines": [{"line": "Al 2p", "atom": "Al1", "which": "the defect's own Al", "neighbours_in_r²SCAN": "4 O at 1.79 to 1.80 Å", "Bader_charge_in_r²SCAN_e": 2.45, "against": "the line of Al_La(0) in the same crystal", "shift_eV": {"r²SCAN": 0.01, "HSE06": 0.01, "PBEsol": 0.01}, "agreement_between_methods": "The three methods agree that it's within 0.1 eV of zero. They span 0.00 eV.", "parts_in_r²SCAN_eV": {"initial_state": 0.01, "screening": 0.0}, "alignment_and_images_included_in_r²SCAN_eV": 0.14, "reference_sites_in_r²SCAN": [{"neighbours": "4 O at 1.79 to 1.82 Å", "Bader_charge_e": 2.45}]}, {"line": "O 1s", "atom": "O3", "which": "an O that is bonded to H, and is on or near a site of its own, 1.0 Å from the nearest part of the defect", "neighbours_in_r²SCAN": "1 H at 0.98 Å and 5 La at 2.60 to 2.82 Å", "Bader_charge_in_r²SCAN_e": -1.41, "against": "the line of O on the same kind of site in the perfect crystal", "shift_eV": {"r²SCAN": 2.64, "HSE06": 2.67, "PBEsol": 2.39}, "shift_from_the_mean_line_of_all_its_sites_eV": {"r²SCAN": 2.37, "HSE06": 2.41, "PBEsol": 2.13}, "agreement_between_methods": "The three methods agree on the sign. They span 0.28 eV, or 11% of their mean size.", "parts_in_r²SCAN_eV": {"initial_state": 1.56, "screening": 1.08}, "alignment_and_images_included_in_r²SCAN_eV": -0.01, "reference_sites_in_r²SCAN": [{"is_this_atom's": true, "share": 0.33, "neighbours": "6 La at 2.73 Å", "Bader_charge_e": -1.44, "shift_from_the_mean_eV": -0.26}, {"share": 0.67, "neighbours": "4 La at 2.37 to 2.45 Å", "Bader_charge_e": -1.36, "shift_from_the_mean_eV": 0.13}]}, {"line": "O 1s", "atom": "O17", "which": "of the O at and around the defect, the one with the largest negative initial-state shift, which is on or near a site of its own, 3.6 Å from the nearest part of the defect", "neighbours_in_r²SCAN": "5 La at 2.42 to 2.80 Å", "Bader_charge_in_r²SCAN_e": -1.41, "against": "the line of O on the same kind of site in the perfect crystal", "shift_eV": {"r²SCAN": -0.15, "HSE06": -0.16, "PBEsol": -0.13}, "shift_from_the_mean_line_of_all_its_sites_eV": {"r²SCAN": -0.41, "HSE06": -0.42, "PBEsol": -0.39}, "agreement_between_methods": "The three methods agree on the sign. They span 0.03 eV, or 20% of their mean size.", "parts_in_r²SCAN_eV": {"initial_state": -0.22, "screening": 0.07}, "alignment_and_images_included_in_r²SCAN_eV": -0.02, "reference_sites_in_r²SCAN": [{"is_this_atom's": true, "share": 0.33, "neighbours": "6 La at 2.73 Å", "Bader_charge_e": -1.44, "shift_from_the_mean_eV": -0.26}, {"share": 0.67, "neighbours": "4 La at 2.37 to 2.45 Å", "Bader_charge_e": -1.36, "shift_from_the_mean_eV": 0.13}]}], "structure_in_r²SCAN": {"shape": "One Al lies 0.87 Å from a 7-fold site of La, with 4 O at 1.79 to 1.80 Å. One H lies between the sites, with 1 O at 0.98 Å. Those two atoms are 2.48 Å apart.", "largest_force_eV_per_Å": 0.03, "triplet_above_the_closed_shell_at_this_structure_and_k_point_eV": 4.29, "nearest_and_most_shifted_atoms": {"columns": "atom, x, y and z (Å from the defect's middle), Bader charge (e), and initial-state shift (eV; Al 2p, La 3d and O 1s) from its own site in the perfect crystal, or for one of the defect's own atoms from its reference", "rows": ["Al1 -0.034 -0.874 -0.879 +2.45 +0.01", "H2 0.034 0.875 0.879 +0.61 –", "O3 -0.026 1.561 1.571 -1.41 +1.56", "O4 -0.027 -2.647 -0.637 -1.53 +0.22", "O5 1.446 0.078 -0.538 -1.53 +0.26", "O6 -1.533 0.064 -0.576 -1.53 +0.24", "O7 -0.022 -0.851 -2.678 -1.49 +0.34", "La8 1.967 2.564 -0.039 +2.10 +0.28", "La9 -2.011 2.550 -0.042 +2.10 +0.30", "La10 1.992 0.211 3.010 +2.11 +0.13", "La11 -2.033 0.210 3.003 +2.11 +0.12", "O12 -0.025 3.682 -0.689 -1.36 +0.12", "O13 -0.021 -0.839 3.618 -1.36 +0.07", "La14 -0.024 -3.152 -3.252 +2.09 +0.13", "La15 -2.014 0.311 -3.238 +2.09 +0.15", "La16 1.961 0.316 -3.242 +2.09 +0.15", "O17 2.249 -2.136 1.632 -1.41 -0.22", "La18 -1.955 -4.158 -0.003 +2.11 +0.26", "La19 1.906 -4.157 -0.002 +2.11 +0.26", "La20 3.780 -0.877 0.017 +2.11 +0.26"]}, "references": {"Al_La(0)": "One Al lies 0.88 Å from a 7-fold site of La, with 4 O at 1.79 to 1.82 Å."}, "primitive_cell_Å": ["3.9352 0.0000 0.0000", "-1.9676 3.4080 0.0000", "0.0000 0.0000 6.1270"], "supercell_matrix": [[2, 4, 0], [2, -2, 0], [-1, -2, -2]], "nearest_image_Å": 13.6}, "run_times": ["r²SCAN relaxation in VASP, with core levels and a triplet's single point, 2 runs (120 to 121 atoms): 2,129 to 3,917 s each on 16 vCPUs (AMD EPYC).", "r²SCAN relaxation of the perfect cell in VASP, with core levels (120 atoms): 1,021 s on 16 vCPUs (AMD EPYC).", "r²SCAN single point in VASP, and its Bader charges in critic2, 3 runs (120 to 121 atoms): 481 to 1,910 s each on 16 vCPUs (AMD EPYC, Intel Xeon).", "r²SCAN single points without a core hole and with each, in VASP, from a semilocal warm-up, 3 runs (120 to 121 atoms): 1,868 to 2,306 s each on 16 vCPUs (AMD EPYC).", "HSE06 single point without a core hole, in VASP, from a semilocal warm-up, 3 runs (120 to 121 atoms): 1,594 to 1,659 s each on 16 vCPUs (AMD EPYC, Intel Xeon).", "HSE06 single point with a core hole, in VASP, from a semilocal warm-up, 6 runs (120 to 121 atoms): 1,027 to 2,229 s each on 16 vCPUs (AMD EPYC, Intel Xeon).", "PBEsol single points without a core hole and with each, in VASP, from a semilocal warm-up, 3 runs (120 to 121 atoms): 328 to 1,007 s each on 16 vCPUs (AMD EPYC, Intel Xeon).", "PBEsol single point without a core hole, in VASP, from a semilocal warm-up (120 atoms): 292 s on 16 vCPUs (AMD EPYC)."]}